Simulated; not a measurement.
{"formula": "PdAgAu", "space_group": "I4mm", "property": "Mössbauer parameters", "of": {"nucleus": "197Au"}, "method": {"name": "r²SCAN", "program": "dft", "known_error": "Those of linear gold(I) were 11 to 38% too small, and those of square-planar gold(III) up to 1.9 mm/s off, most of all where the measured one is near zero."}, "notes": ["Spin–orbit coupling is left out, which can move the gradients at and beside Au. In our tests it moved some heavy elements' by next to nothing, and Bi's in Bi₂Se₃ by over half."], "caution": "The crystal's structure or ground state is in some doubt; see the notes after the results.", "structure": {"cell": {"a": 2.869, "c": 12.008}, "sites": [["Pd", "2a", 0, 0, 0], ["Ag", "2a", 0, 0, 0.3368], ["Au", "2a", 0, 0, 0.6637]], "relaxed_in": "r²SCAN", "starting_structure": "a calculated one from the Alexandria database"}, "values": {"sites": {"Au": {"isomer_shift_mm_per_s": null, "quadrupole_splitting_mm_per_s": 0.23, "Vzz_1e21_V_per_m2": 2.17, "asymmetry": 0, "Vzz_axis": "along c"}}}, "ground_state": {"method": "r²SCAN", "program": "dft", "energy_above_hull_meV_per_atom": 22, "magnetic_order": "none"}, "notes_on_the_results": {"notes": ["The parameters are for atoms at rest. Velocities are for the γ ray of 77.3 keV. The splitting has the sign of eQVzz, for the ground level's tabulated quadrupole moment Q of +547 mb (Stone, IAEA, INDC(NDS)-0833, 2021).", "At Au the isomer shift comes out as +0.39 mm/s.", "By Löwdin's projections in the DFT code, Au's d orbitals hold 9.76 electrons, and dxy + dx²−y² − (dxz + dyz)/2 − dz² is −0.01, with z along the axis of Vzz. These counts move charge from anions to cations, so they compare only between sites with like neighbours, and to about 0.03 electron. A positive imbalance makes Vzz more positive, but uneven p orbitals, which aren't counted, often outweigh it.", "The isomer shift is against a source in Pt, from the density at the nucleus by a straight line that is fitted to the measured shifts of 12 sites. It misses those by nearly a fifth of their range, so the shift isn't given as a value.", "The remaining notes are on the crystal's structure and ground state.", "Another structure of this formula, one built by analogy with a form of LiPdAu, in space group C2, lies 22 meV per atom below the crystal."]}, "run_times": {"this_property": ["r²SCAN single point with electric field gradients (3 atoms, 19,773 k-points): 2.2 min on 4 vCPUs (Intel Xeon).", "r²SCAN single point with electric field gradients on a coarser k-mesh as a check (3 atoms, 8,000 k-points): 23 s on 4 vCPUs (Intel Xeon).", "r²SCAN single point (3 atoms, 4,096 k-points): 72 s on 4 vCPUs (Intel Xeon).", "Together these used 15 vCPU-minutes."]}}